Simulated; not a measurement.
{"formula": "TlPbBiCl6", "space_group": "P-31c", "property": "band gap", "method": {"name": "HSE06, without phonons or spin–orbit coupling, but for the values that name the coupling", "program": "dft", "known_error": "In our tests on ten halides of Tl or Pb, HSE06 without spin–orbit coupling missed the measured gap by 0.3 eV on average, either way."}, "notes": ["The change that spin–orbit coupling makes to the gap is from HSE06 made self-consistent with it.", "In our tests on five halides of Tl or Pb, HSE06's gap with the coupling was 0.4 to 1.0 eV narrower than the measured one."], "values": {"band_gap_eV": 3.69, "gap_type": "direct", "valence_top_at": "Γ", "conduction_bottom_at": "Γ", "least_direct_gap_eV": 3.69, "band_gap_with_spin_orbit_eV": 2.82, "least_direct_gap_with_spin_orbit_eV": 2.82}, "structure": {"cell": {"a": 7.323, "c": 12.894}, "sites": [["Tl", "2b", 0, 0, 0], ["Pb", "2c", "1/3", "2/3", 0.25], ["Bi", "2d", "2/3", "1/3", 0.25], ["Cl", "12i", 0.018, 0.3763, 0.6281]], "relaxed_in": "r²SCAN+rVV10", "starting_structure": "a calculated one from the Alexandria database"}, "ground_state": {"method": "r²SCAN+rVV10", "program": "dft", "energy_above_hull_meV_per_atom": 60, "band_gap_eV": 3.21, "band_gap_with_spin_orbit_eV": 2.37, "magnetic_order": "none"}, "run_times": {"this_property": ["HSE06 single point with band energies (18 atoms, 12 k-points, bands at 3 k-points): 50 s on 16 vCPUs (Intel Xeon).", "HSE06 single point (18 atoms, 12 k-points): 15 s on 16 vCPUs (Intel Xeon).", "HSE06+SOC single point (18 atoms, 12 k-points): 2.0 min on 16 vCPUs (Intel Xeon).", "Together these used 49 vCPU-minutes."]}}